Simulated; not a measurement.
{"formula": "Na2Ca3B5O8(SO4)2(OH)2Cl", "space_group": "C2/c", "property": "spin–orbit splittings at the band edges", "method": {"name": "r²SCAN with spin–orbit coupling", "program": "dft", "known_error": "In our tests on 11 semiconductors with no atom heavier than tellurium, r²SCAN's split-off energies were typically 5% under the measured ones (in Carrier and Wei, arXiv:cond-mat/0403409), while its gaps are usually too narrow, and its spin splittings have had only one test against measurement (Sakano et al., arXiv:1205.3005)."}, "notes": ["The bands, and so the gap, were made self-consistent with spin–orbit coupling, with no atom moved.", "The crystal has an inversion, which with time reversal keeps every level twofold, so no band's spins are split.", "Coordinates of k are in the reciprocal axes of the conventional cell.", "The remaining notes are on the crystal's structure and ground state.", "The gap in r²SCAN is typically 20 to 30% too narrow, by our tests."], "structure": {"cell": {"a": 10.088, "b": 7.825, "c": 18.704, "beta": 92.82}, "sites": [["Na", "8f", 0.157, 0.2775, 0.0764], ["Ca", "4e", 0, 0.3928, 0.25], ["Ca", "8f", 0.0879, 0.2595, 0.5975], ["H", "8f", 0.1523, 0.0551, 0.423], ["B", "4e", 0, 0.8067, 0.25], ["B", "8f", 0.1658, 0.0137, 0.8175], ["B", "8f", 0.2397, 0.2694, 0.7496], ["S", "8f", 0.1376, 0.477, 0.4223], ["Cl", "4a", 0, 0, 0], ["O", "8f", 0.0128, 0.4548, 0.3759], ["O", "8f", 0.0397, 0.1017, 0.8151], ["O", "8f", 0.1105, 0.3114, 0.7297], ["O", "8f", 0.1352, 0.345, 0.9499], ["O", "8f", 0.1383, 0.3542, 0.4809], ["O", "8f", 0.154, 0.1425, 0.2725], ["O", "8f", 0.22, 0.0338, 0.3891], ["O", "8f", 0.2291, 0.3709, 0.2096], ["O", "8f", 0.2471, 0.0446, 0.6223]], "relaxed_in": "r²SCAN", "starting_structure": "a calculated one from the Materials Project"}, "values": {"r²SCAN_gap_without_the_coupling_eV": 6.37, "r²SCAN_gap_with_the_coupling_eV": 6.37, "valence_top_at": "near k = (0.58, 0, −0.25)", "conduction_bottom_at": "Γ", "valence_spin_splitting_meV": 0, "valence_spin_splitting_coefficient_α_eV_Å": 0, "conduction_spin_splitting_meV": 0, "conduction_spin_splitting_coefficient_α_eV_Å": 0}, "ground_state": {"method": "r²SCAN", "program": "dft", "energy_above_hull_meV_per_atom": 0, "magnetic_order": "none"}, "notes_on_the_results": {"notes": ["Without the coupling, neither edge is a threefold level that lies clear of the other bands, so no split-off energy is given."]}, "run_times": {"this_property": ["r²SCAN+SOC single point with band energies (66 atoms, 16 k-points, with a search for the band edges over many further k-points): 59 s on 16 vCPUs (AMD EPYC)."]}}